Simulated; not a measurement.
{"formula": "Zr6InGa", "space_group": "P4/mmm", "property": "optical response and colour of a metal", "method": {"name": "r²SCAN", "program": "dft", "known_error": "In our tests on 21 metals, its reflectance near 633 nm missed the measured one by 4 percentage points in the median, but by 19 to 28 in copper, TiN and AuAl₂, and in an earlier test by 38 in VN."}, "notes": ["The spectrum is that of independent particles, without local fields or spin–orbit coupling. The free electrons' damping isn't calculated, but taken as 0.1 eV. The transitions between bands are smeared by 0.1 eV, and their lifetimes, which would smooth peaks and dips, are left out.", "A reflectance is a flat surface's at normal incidence, and the colour is that of its mirror reflection in daylight. They and ε are means over polarisations. The film is free-standing and has that mean ε, and the sunlight is AM1.5G. The sphere is far smaller than the wavelength, and a value for a range is a mean over photon energy.", "The lowest plasmon is taken as the first energy at which ε₁ rises through zero with an ε₂ under 2, or under 5 if that zero is sharp. The strongest peak of energy loss can lie far higher. Over 8 eV ε₁ often grazes zero, so the plasmon can be many eV wide, and another zero could have counted. Its energy hasn't been tested against measurement."], "values": {"unscreened_plasma_energy_of_free_electrons_eV": 3.48, "least_unscreened_plasma_energy_over_polarisations_eV": 3.37, "polarisation_of_plasmon_and_onset": "none, as they are those of the mean ε", "lowest_plasmon_eV": 16.04, "interband_onset_eV": null, "reflectance_percent": {"450 nm": 54, "550 nm": 57, "633 nm": 56, "650 nm": 56}, "permittivity_at_633_nm": {"ε1": -1.6, "ε2": 21}, "interband_ε2": {"0.5 eV": 71, "0.75 eV": 65, "1 eV": 51, "1.25 eV": 38, "1.5 eV": 32, "2 eV": 21, "3 eV": 15, "5 eV": 5.6}, "plasmonic_quality_−ε1/ε2_at_633_nm": 0.07, "colour_CIELAB": {"L*": 80, "a*": -1, "b*": 1, "C*": 2}, "sunlight_absorbed_by_an_opaque_piece_percent": 38, "daylight_through_a_10_nm_film_percent": 21, "width_of_hyperbolic_range_eV": 0.0, "absorption_of_a_small_sphere_in_water_um2_per_um3": {"400 to 700 nm": 15, "700 to 1350 nm": 4.3}, "mean_interband_ε2_from_800_to_2500_nm": 50}, "structure": {"cell": {"a": 4.407, "c": 8.808}, "sites": [["Zr", "1a", 0, 0, 0], ["Zr", "1b", 0, 0, 0.5], ["Zr", "4i", 0, 0.5, 0.258], ["In", "1c", 0.5, 0.5, 0], ["Ga", "1d", 0.5, 0.5, 0.5]], "relaxed_in": "r²SCAN", "starting_structure": "a calculated one from the Alexandria database"}, "ground_state": {"method": "r²SCAN", "program": "dft", "energy_above_hull_meV_per_atom": 25, "magnetic_order": "none"}, "notes_on_the_results": {"notes": ["The free electrons' plasma energy is 3.48 eV (3.5 across c and 3.4 along c). The mean ε₁ first rises through zero at 0.66 eV, but with an ε₂ of 70 that is too damped to count as a plasmon. The lowest zero that is sharp, or has little loss, is the plasmon at 16.04 eV.", "Up to 8 eV, the mean ε₂ of the transitions between bands has local peaks of 14 at 4.0 eV and 9.2 at 6.9 eV. It is already over 1 at 0.3 eV, the lowest energy that is looked at, so no onset is given. A clear window, in which it stays under 1 just above the plasmon, is looked for only where the plasmon lies under 5 eV.", "The absorption of a small sphere of it in water has no strong, clear peak between 0.5 and 5 eV, but rises to 93 μm² per μm³ by 5 eV. The sphere's plasmon needs ε₁ near −3.5 and a small ε₂.", "From 0.63 eV to 0.78 eV, ε₁ is negative for one polarisation and positive for another, and that is the widest of several such stretches. But to count as hyperbolic it has to be larger in size than ε₂ in both, and no such range is 0.05 eV wide. Within that stretch it comes nearest at 0.72 eV, where ε is 3.1 + 69i across c and −5.1 + 69i along c."]}, "run_times": {"this_property": ["r²SCAN single point with independent-particle optics (8 atoms, 384 k-points, 79 empty bands, k·p interpolation between the k-points): 9.1 min on 4 vCPUs (AMD EPYC)."]}}